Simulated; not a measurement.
{"formula": "Sr2Zn3Al", "space_group": "P-6m2", "property": "relaxed structure and formation energy", "method": {"name": "r²SCAN", "program": "dft", "known_error": "On alloys and other crystals with few anions or none in our tests, it missed measured formation enthalpies by 0.05 eV per atom and volumes by 1.5% on average. Its competing phases and elements may have used any of our builds. Put on one zero, their energies agreed within 0.13 meV per atom in nine of ten, but about one magnetic run in fifty ended in another state."}, "notes": ["A learned potential took the relaxation's first steps, and DFT finished it. No distortion of lower symmetry was looked for, except any that an order of spins or orbitals brings, so the crystal may be unstable against one.", "The hull is built from a list of measured and predicted phases of these elements, in the same method. Most of those were relaxed by a learned potential and then loosely by DFT, which in a few left the potential's cell as it was.", "The states at the Fermi level are averaged over about 0.1 eV.", "A label such as Zn1 counts that element's sites, in the structure's order.", "The formation energy is relative to fcc Sr (ferromagnetic in r²SCAN, unlike the real metal; the moments lower that metal by about 8 meV per Sr atom), hcp Zn and fcc Al."], "caution": "Some of these results are doubtful; see the notes after them.", "structure": {"cell": {"a": 4.539, "c": 8.583}, "sites": [["Sr", "2g", 0, 0, 0.2481], ["Zn", "1c", "1/3", "2/3", 0], ["Zn", "1d", "1/3", "2/3", 0.5], ["Zn", "1e", "2/3", "1/3", 0], ["Al", "1f", "2/3", "1/3", 0.5]], "relaxed_in": "r²SCAN", "before_relaxation": {"source": "a calculated one, made by putting other elements into a structure from the Materials Project or the Crystallography Open Database and relaxing it with the learned potential PET-OMat", "space_group": "P-6m2", "cell": {"a": 4.602, "c": 8.509}, "sites": [["Sr", "2g", 0, 0, 0.2496], ["Zn", "1c", "1/3", "2/3", 0], ["Zn", "1d", "1/3", "2/3", 0.5], ["Zn", "1e", "2/3", "1/3", 0], ["Al", "1f", "2/3", "1/3", 0.5]]}}, "values": {"formation_energy_eV_per_atom": -0.247, "energy_above_hull_meV_per_atom": 21, "cohesive_energy_eV_per_atom": 2.18, "band_gap_eV": 0.0, "states_at_fermi_level_per_eV_per_atom": 0.64, "unenhanced_sommerfeld_coefficient_mJ_per_K2_per_mol_of_atoms": 1.51, "density_g_per_cm3": 4.32, "volume_Å3_per_atom": 25.53, "magnetic_order": "none", "dimensions_of_bonding": 3, "is_polar": false, "nearest_neighbours_Å": {"Zn–Al": 2.62, "Zn–Zn": 2.62, "Sr–Zn": 3.38}, "neighbours": {"Sr": "9 Zn (6 at 3.38 and 3 at 3.40 Å) and 3 Al at 3.40 Å", "Zn1": "3 Zn at 2.62 Å and 6 Sr at 3.38 Å", "Zn2": "3 Al at 2.62 Å and 6 Sr at 3.40 Å", "Zn3": "3 Zn at 2.62 Å and 6 Sr at 3.38 Å", "Al": "3 Zn at 2.62 Å and 6 Sr at 3.40 Å"}, "lowest_mixture_of_other_formulas": [{"formula": "Sr2Zn2Al", "space_group": "Immm", "share_of_atoms": 0.417, "formation_energy_eV_per_atom": -0.257, "structure_is_from": "Alexandria"}, {"formula": "SrZn2", "space_group": "Imma", "share_of_atoms": 0.375, "formation_energy_eV_per_atom": -0.246, "structure_is_from": "the Materials Project"}, {"formula": "SrZn2Al2", "space_group": "I4/mmm", "share_of_atoms": 0.208, "formation_energy_eV_per_atom": -0.329, "structure_is_by_analogy": true}], "energy_above_that_mixture_meV_per_atom": 21}, "notes_on_the_results": {"notes": ["Another structure of this formula, one from Alexandria in space group Cm, lies 13 meV per atom below the crystal. That structure has a formation energy of −0.259 eV per atom and 24.0 Å³ per atom, and is listed with 6 atoms in its primitive cell. On its own mesh of k-points, that structure's gap is zero in r²SCAN.", "No lower state came from starting with parallel spins."]}, "run_times": {"relaxation_and_ground_state": ["r²SCAN single point, 5 runs (6 atoms): from 7 s (75 k-points, spin-polarised) to 14 s (256 k-points, spin-polarised, light settings) on 4 vCPUs, summing to 51 s.", "r²SCAN relaxation (6 atoms, 320 k-points, 6 steps): 15 s on 4 vCPUs (Intel Xeon 6975P-C).", "r²SCAN single point with band energies (6 atoms, 405 k-points, bands at 147 k-points): 26 s on 4 vCPUs (Intel Xeon 6975P-C).", "Together these used 6.1 vCPU-minutes."]}}